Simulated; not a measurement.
{"formula": "Ba3SrSb2O9", "space_group": "P-1", "property": "point defect", "of": {"defect": "La on Ba's site", "site": ["Ba", "2i", 0.0115, 1.005, 0.2498]}, "method": {"name": "DD-RSH-CAM supercell at one k-point, with the atoms held where r²SCAN left them after a search in PBEsol, and corrected for its size", "program": "Our DFT code for the hybrid's energies, with VASP 6.6.1 for the search and the defect's orbitals, our DFT code for the band gap and the permittivities, and pydefect 0.10.1 for the correction", "known_error": "Seventeen donors' levels were 0.19 eV from measured ones on average, but the six deeper than 0.1 eV were 0.4 off and the worst 1.7. Those checks against measurement, and any on this hybrid's levels in the notes, took its energies from VASP, and weren't repeated with our DFT code's, which are used here."}, "notes": ["Where La has a partly filled d or f shell, its levels are less sure, since its structures and spins come from semilocal functionals, and a hybrid too can misplace such a shell.", "This La has its usual valence at a charge of +1, so at −1 the last electrons may be trapped on the host's atoms beside it. Only the nearest neighbours are listed, so longer bonds may be left out.", "In our tests on nine oxides of Zn, Cd or main-group metals, DD-RSH-CAM's gap was always wider than the measured one, by 0.7 eV on average. So this gap may be too wide, and levels may lie nearer one edge or both than is given.", "The remaining notes are on the crystal's structure and ground state.", "The gap in r²SCAN is typically 20 to 30% too narrow, by our tests."], "caution": "Some of these results are doubtful; see the notes after them.", "values": {"host_band_gap_eV": 6.84, "stable_charges": [1, -1], "transition_levels": [{"charges": "+1/-1", "above_valence_band_eV": 5.3, "below_conduction_band_eV": 1.54}]}, "structure": {"cell": {"a": 6.114, "b": 6.118, "c": 15.173, "alpha": 90.17, "beta": 91.99, "gamma": 119.79}, "sites": [["Ba", "2i", 0.0115, 1.005, 0.2498], ["Ba", "2i", 0.3087, 0.6465, 0.9067], ["Ba", "2i", 0.3567, 0.6781, 0.5976], ["Sr", "1a", 0, 0, 0], ["Sr", "1b", 0, 0, 0.5], ["Sb", "2i", 0.3087, 0.6493, 0.344], ["Sb", "2i", 0.3591, 0.6874, 0.1562], ["O", "2i", 0.0542, 0.5641, 0.2346], ["O", "2i", 0.0815, 0.327, 0.3939], ["O", "2i", 0.1761, 0.8421, 0.3981], ["O", "2i", 0.1774, 0.3999, 0.0767], ["O", "2i", 0.2756, 0.908, 0.0906], ["O", "2i", 0.3131, 0.1996, 0.891], ["O", "2i", 0.4151, 0.2602, 0.5713], ["O", "2i", 0.4378, 0.486, 0.2544], ["O", "2i", 0.5151, 0.9468, 0.2612]], "relaxed_in": "r²SCAN", "starting_structure": "a measured one from the Crystallography Open Database"}, "ground_state": {"method": "r²SCAN", "program": "our DFT code", "energy_above_hull_meV_per_atom": 0, "magnetic_order": "none"}, "notes_on_the_results": {"notes": ["Charges from +1 to −1 were calculated, in a supercell of 90 atoms whose images lie 10.6 Å apart. There, at one mean-value k-point, away from Γ, VASP relaxed 15 defect structures with PBEsol, and then, with r²SCAN, the best at each charge that the defect held. A relaxation stops, often at its first step in the second functional, once it is predicted to gain under 4 meV more in the first or 8 meV in the second, and that gain is counted. One that runs out of steps may have up to 50 meV left. The size correction (after Kumagai and Oba) uses a static permittivity of 16 to 28 by axis. Of three sites it is on the one that is lowest at a charge of +1, by 0.24 and 0.37 eV in PBEsol. Its other charges were started only there, and on another site its levels may differ.", "VASP then ran DD-RSH-CAM on four of the defect's structures and on the perfect cell, with the atoms held. Those are the states that were stable in r²SCAN or might become so, with any other spin that lay lowest in PBEsol but that neither of the two could hold, and the hybrid hasn't tested any other charge. The valence-band top is the perfect cell's highest level, moved by r²SCAN's step from its k-point to the true top, and the gap of 6.8 eV is DD-RSH-CAM's by our DFT code. These values leave out spin–orbit coupling, which hardly changes the ground state's gap. DD-RSH-CAM's share of exact exchange falls from 100% at short range to 28% at long range, which is the inverse of the crystal's electronic permittivity, and is half way between at 0.3 Å. Our DFT code then ran each of VASP's DD-RSH-CAM supercells again, with its own PAW files, starting from VASP's spins, and sought no other spin. The hybrid's energies and forces, the potentials for its size corrections and the perfect cell's levels are all our DFT code's. VASP's runs give only the shapes and heights of the defect's orbitals, which decide whether a state counts, and the atoms' shares of the spin.", "As the Fermi level rises through the gap, the defect's charge goes from +1 to −1. (+1/−1) lies 5.30 eV above the valence-band top and 1.54 eV below the conduction-band bottom. It takes more than one electron at once (negative U), and there the charge 0 lies 0.60 eV higher.", "Counting from the valence-band top, the study from r²SCAN's energies, in HSE06's gap of 5.1 eV, has (+1/0) at 3.85 eV; (0/−1) unsettled at 4.20 eV. That puts (+1/0) 1.28 eV below HSE06's conduction-band bottom. That study's energy at a charge of 0 isn't plain r²SCAN's, whose self-interaction tends to spread a carrier. The trapped electron's energy is taken from its orbital, as calculated in the same structure without that carrier. Not all of that study's levels are settled. That study's figures are by VASP.", "At a charge of +1, it has 7 O at 2.41 to 2.76 Å, where Ba had 8 O at 2.70 to 3.27 Å (of which 1 O is now 3.37 Å away), and lies 0.3 Å off the site. At a charge of −1, it has 7 O at 2.35 to 2.83 Å, where Ba had 8 O at 2.70 to 3.27 Å (of which 1 O is now 3.58 Å away), and lies 0.5 Å off the site, and one O atom has moved 1.3 Å off its site.", "At a charge of −1, DD-RSH-CAM leaves a force of 1.0 eV/Å, net of any in the perfect cell, on an atom, so that state might gain up to some tenths of an eV by relaxing. With self-interaction taken out, the study in r²SCAN traps an electron 1.28 eV from the conduction-band bottom, at a charge of 0. Methods can differ by half an eV or more on such a carrier, even on one structure."]}, "run_times": {"this_property": ["Our DFT code, r²SCAN DFPT permittivity and Born charges with their ground state (30 atoms, 24 k-points, further k-points of its own for the field's response): 39 s on 16 vCPUs (AMD EPYC).", "Our DFT code, RPA@r²SCAN dielectric matrix at one q-point with its ground state (30 atoms, 4 k-points, 2,053 empty bands, 150 eV screening cutoff): 4.3 min on 16 vCPUs (Intel Xeon).", "Our DFT code, DD-RSH-CAM single point (30 atoms, 12 k-points): 5.0 min on 16 vCPUs (Intel Xeon).", "Our DFT code, DD-RSH-CAM's screened stand-in single point with band energies (30 atoms, 12 k-points, bands at 4 k-points): 6.3 min on 16 vCPUs (Intel Xeon).", "Our DFT code, r²SCAN single point (30 atoms, 24 k-points): 8 s on 16 vCPUs (Intel Xeon).", "Our DFT code, HSE06 single point with band energies (30 atoms, 12 k-points, bands at 4 k-points): 5.0 min on 16 vCPUs (Intel Xeon).", "Our DFT code, r²SCAN single point with band energies (30 atoms, 50 k-points, bands at 4 k-points): 22 s on 16 vCPUs (Intel Xeon).", "Our DFT code, r²SCAN DFPT Γ-point phonons, permittivity and Born charges with their ground state (30 atoms, 24 k-points, further k-points of its own for the field's response): 2.7 min on 16 vCPUs (AMD EPYC).", "pydefect, finite-size charge corrections, 29 runs: 2 to 4 s each on 4 vCPUs, summing to 69 s.", "Our DFT code, DD-RSH-CAM single point of a supercell, 5 runs (90 atoms, 1 k-point): from 6.4 min to 40 min (spin-polarised) on 4 vCPUs (Intel Xeon), summing to 1.7 h.", "Its runs, timed or not, include those on the perfect crystal, and the semilocal search for the defect's structures."]}}